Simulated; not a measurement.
{"material": "amorphous SiO₂/largely crystalline HfO₂ with an oxide layer of 50% In and 50% Sr", "family": "dipole layers between amorphous silica and largely crystalline hafnia", "design": {"dopant": "Sr", "codopant": "In", "share": 50}, "added_cations_1e14_per_cm2": {"In": 3.63, "Sr": 3.63}, "method": "Learned potentials made this structure. NEP89 quenched the two films, and PET-MAD relaxed them, and then, with every mass set to 25 u, melted the middle of the stack at 5000 K, held it at 3200 K for 4.5 ps, cooled it to 1400 K in 9 ps and then to 100 K, and relaxed it. r²SCAN at 500 eV (PAW, Γ point, dipole correction) then relaxed it for up to 12 steps, towards 0.12 eV/Å. Atoms tagged 0 stayed where the potentials put them, and those tagged 2 moved as one body. The undoped stacks' and crystalline oxides' values were calculated beforehand in the DFT code, with the same PAW files. A threshold shift is the vacuum step of a blank, which is the same stack with a layer of HfO₂, less this stack's.", "check_against_measurements": "This method missed its check: for six elements, differences between mean shifts were 0.32 V off, where 0.25 was allowed and predicting no change gives 0.44. That supports a large change's direction, and not its size. The other quantities are unchecked. No measured shift was compared for In. Measured with Sr alone, in other stacks: the most negative of five caps of unknown dose (Kirsch et al., Applied Physics Letters, 2008), whose shifts were 0.25 to 0.6 V in size (Sivasubramani et al., VLSI Symposium 2007).", "limits": "There is no silicon channel, gate metal or fixed charge, and the layer was put at the interface by hand. The potentials have no explicit long-range electrostatics. PET-MAD's energies favour large dipoles more than r²SCAN's do, so it probably exaggerates differences between layers. The slab's free faces can set its gap. The melt's height is fixed by an assumed volume for each oxide, which the added thickness mostly repeats.", "note": "This is one small glass. Its step scatters from glass to glass by 0.6 to 1.2 V, depending on the layer, so only the mean of many is a prediction. A state's shares are as the DFT code divides it among the atoms, and another division would give other shares.", "zero_of_the_shifts": "The blank only adds HfO₂ to HfO₂, which should shift nothing, yet its vacuum step lies 0.26 ± 0.05 V from that of the stack with no layer, for an unknown cause. So the zero of these shifts is unsure by about that much, and those from the blank were mostly more negative than the measured ones.", "threshold_shift_of_all_cells_V": {"mean": -0.814, "standard_error": 0.07, "cells": 127, "mean_from_the_stack_with_no_layer": -0.549}, "r2SCAN": {"vacuum_step_hafnia_less_silica_eV": -0.415, "slab_gap_eV": 3.067, "highest_filled_state_shares": {"Si": 0.0, "O": 0.96, "Hf": 0.04, "In": 0.0, "Sr": 0.0}, "lowest_empty_state_shares": {"Si": 0.06, "O": 0.52, "Hf": 0.02, "In": 0.38, "Sr": 0.01}, "threshold_shift_V": -1.058, "largest_force_left_eV_per_angstrom": 0.973, "dopants": {"In": {"effective_coordination_number": 5.12, "oxygen_bond_angstrom": 2.175, "share_of_its_oxygens_on_Si": 0.4, "share_of_its_oxygens_on_Hf": 0.7}, "Sr": {"effective_coordination_number": 5.28, "oxygen_bond_angstrom": 2.517, "share_of_its_oxygens_on_Si": 0.36, "share_of_its_oxygens_on_Hf": 0.64}}, "Si_O_Si_bridges": 41, "oxygens_on_one_Si": 14, "O_O_bonds": 0}, "structure_from_the_learned_potentials": {"cell_angstrom": [10.5, 10.5, 29.0], "elements": "Si Si O O O O O Si O O Si O O O Si O O O Si O O Si Si O O O O Si O O O O Si O Si O Si O Si O O O O O Si O Si Si Si O O Si Si O O O O O O Si O O O O O Si O Si Si O Si O O O O Hf O Hf Hf Hf O O O O O O Hf Hf Hf O O O Hf Hf Hf O O O O O Hf O O O O Hf Hf O O Hf O Hf O O O Hf Hf O O O Hf Hf O O Hf O Hf Hf O Hf O Hf O O O O O O O O O O O O In O Sr O O O Sr O O O O In Sr Sr O In In O", "tags": "000111010100000011001001000110110001111011011111100000000101101100010110222122122112112112122112112122221111222212121212121111222122111111112222111111111111111111", "positions_angstrom": [[7.484, 8.54, 6.229], [7.099, 0.85, 6.217], [1.597, 6.34, 5.886], [5.261, 10.414, 12.185], [9.134, 3.918, 14.582], [8.732, 10.319, 12.111], [4.735, 9.194, 8.895], [1.808, 9.174, 11.646], [6.748, 2.186, 5.351], [9.91, 2.009, 11.27], [2.865, 2.581, 6.354], [6.34, 3.605, 7.461], [8.898, 7.745, 6.275], [1.711, 3.65, 5.917], [1.023, 4.974, 6.528], [5.766, 0.5, 7.117], [6.59, 3.239, 15.44], [5.904, 2.341, 11.479], [5.43, 6.338, 5.992], [4.28, 2.982, 5.714], [4.195, 3.833, 10.213], [6.027, 9.98, 8.367], [9.657, 0.68, 8.047], [1.104, 5.322, 13.002], [5.428, 6.012, 7.607], [2.886, 7.628, 7.843], [1.308, 4.886, 8.13], [8.202, 3.182, 15.712], [1.132, 6.292, 10.525], [9.919, 5.189, 6.336], [6.397, 0.303, 9.756], [3.824, 4.364, 16.008], [6.574, 5.019, 8.244], [10.076, 2.051, 8.842], [5.82, 3.424, 5.92], [1.732, 2.857, 10.2], [5.37, 0.937, 10.883], [4.093, 0.821, 14.586], [3.98, 7.637, 14.914], [6.456, 7.503, 5.562], [3.915, 1.254, 10.163], [10.015, 4.435, 9.934], [7.07, 8.876, 7.777], [0.994, 7.964, 12.391], [5.082, 3.765, 11.659], [6.729, 4.76, 9.788], [0.479, 6.454, 12.038], [4.196, 10.187, 13.497], [9.719, 0.302, 10.989], [3.097, 2.569, 7.953], [2.08, 8.963, 5.757], [1.762, 10.338, 6.588], [2.645, 7.499, 6.238], [8.332, 1.097, 7.237], [2.472, 10.2, 8.031], [7.482, 9.965, 5.417], [10.321, 6.966, 8.287], [2.548, 8.75, 10.262], [4.007, 6.961, 5.549], [0.448, 5.711, 9.221], [2.824, 9.783, 12.732], [2.395, 1.121, 5.833], [9.43, 10.304, 9.428], [8.831, 1.698, 15.652], [0.201, 0.15, 6.917], [9.241, 6.435, 7.166], [7.943, 5.784, 7.857], [0.128, 2.877, 10.067], [3.154, 8.936, 8.765], [0.758, 10.371, 11.343], [3.249, 2.657, 9.588], [5.884, 4.93, 5.264], [5.631, 4.174, 21.719], [5.634, 7.675, 21.712], [8.159, 0.681, 21.913], [2.903, 5.856, 17.438], [8.156, 7.679, 21.91], [4.375, 0.674, 23.296], [1.099, 0.688, 19.239], [9.624, 4.177, 23.308], [2.905, 7.671, 21.903], [4.956, 8.831, 14.191], [1.764, 7.536, 17.748], [0.384, 0.687, 21.715], [0.844, 2.159, 17.78], [1.101, 4.719, 17.454], [4.376, 4.172, 23.302], [2.815, 4.809, 14.032], [0.845, 8.145, 15.928], [5.665, 2.426, 23.676], [0.21, 9.961, 15.328], [0.38, 4.175, 21.725], [9.625, 7.678, 23.297], [5.818, 4.922, 16.162], [5.941, 7.734, 19.425], [3.225, 2.42, 23.731], [9.763, 10.483, 19.023], [9.674, 5.284, 19.356], [0.416, 9.429, 23.659], [2.334, 10.469, 17.79], [1.793, 9.425, 22.192], [0.382, 7.673, 21.714], [2.909, 0.678, 21.906], [3.226, 9.422, 23.717], [7.195, 7.33, 17.961], [7.996, 0.814, 19.547], [4.705, 3.407, 19.327], [7.287, 9.381, 20.096], [8.475, 5.933, 23.73], [9.628, 0.679, 23.3], [5.635, 0.685, 21.717], [1.789, 2.425, 22.205], [9.711, 8.415, 17.279], [5.664, 9.426, 23.664], [2.754, 8.586, 15.351], [7.041, 5.927, 22.202], [0.524, 3.748, 19.144], [8.156, 4.178, 21.922], [4.509, 6.863, 16.287], [3.226, 5.928, 23.728], [8.126, 7.482, 16.215], [7.043, 9.429, 22.2], [1.744, 2.398, 20.139], [9.856, 6.866, 15.258], [7.943, 4.301, 19.15], [4.217, 2.148, 17.935], [4.373, 7.672, 23.292], [1.788, 5.922, 22.204], [8.477, 9.428, 23.728], [3.053, 8.82, 18.67], [0.415, 5.929, 23.676], [7.041, 2.429, 22.207], [1.888, 6.128, 15.525], [6.767, 2.577, 19.965], [1.834, 9.423, 20.102], [1.607, 3.234, 14.926], [7.042, 5.943, 20.124], [4.076, 6.972, 18.97], [3.083, 4.487, 19.004], [7.631, 9.204, 15.449], [8.477, 2.427, 23.736], [5.664, 5.926, 23.668], [0.417, 2.424, 23.679], [2.905, 4.174, 21.919], [0.141, 4.907, 15.532], [6.963, 6.196, 15.231], [9.475, 7.788, 19.596], [9.275, 2.678, 19.47], [7.428, 0.649, 17.748], [3.91, 3.745, 12.784], [0.055, 1.477, 13.918], [4.959, 9.365, 18.642], [5.871, 4.503, 18.173], [9.328, 6.418, 11.968], [6.181, 4.818, 12.261], [9.099, 10.405, 16.636], [5.378, 0.265, 16.603], [7.262, 8.819, 13.088], [8.328, 4.101, 17.112], [2.582, 2.519, 16.646], [7.971, 5.039, 11.352], [3.885, 6.486, 13.785]]}, "structure_after_r2SCAN": {"cell_angstrom": [10.5, 10.5, 29.0], "elements": "Si Si O O O O O Si O O Si O O O Si O O O Si O O Si Si O O O O Si O O O O Si O Si O Si O Si O O O O O Si O Si Si Si O O Si Si O O O O O O Si O O O O O Si O Si Si O Si O O O O Hf O Hf Hf Hf O O O O O O Hf Hf Hf O O O Hf Hf Hf O O O O O Hf O O O O Hf Hf O O Hf O Hf O O O Hf Hf O O O Hf Hf O O Hf O Hf Hf O Hf O Hf O O O O O O O O O O O O In O Sr O O O Sr O O O O In Sr Sr O In In O", "tags": "000111010100000011001001000110110001111011011111100000000101101100010110222122122112112112122112112122221111222212121212121111222122111111112222111111111111111111", "positions_angstrom": [[7.484, 8.54, 6.229], [7.099, 0.85, 6.217], [1.597, 6.34, 5.886], [5.252, 10.661, 12.028], [9.026, 4.13, 13.443], [8.586, 10.199, 11.874], [4.735, 9.194, 8.895], [1.79, 9.155, 11.572], [6.748, 2.186, 5.351], [9.933, 1.932, 11.227], [2.865, 2.581, 6.354], [6.34, 3.605, 7.461], [8.898, 7.745, 6.275], [1.711, 3.65, 5.917], [1.023, 4.974, 6.528], [5.766, 0.5, 7.117], [6.782, 3.184, 14.642], [6.041, 2.555, 11.211], [5.43, 6.338, 5.992], [4.28, 2.982, 5.714], [4.236, 3.999, 9.908], [6.027, 9.98, 8.367], [9.657, 0.68, 8.047], [0.995, 5.303, 12.736], [5.428, 6.012, 7.607], [2.886, 7.628, 7.843], [1.308, 4.886, 8.13], [8.398, 3.195, 14.656], [1.134, 6.414, 10.447], [9.919, 5.189, 6.336], [6.431, 0.356, 9.687], [3.995, 4.451, 15.288], [6.574, 5.019, 8.244], [10.076, 2.051, 8.842], [5.82, 3.424, 5.92], [1.746, 2.873, 10.22], [5.445, 1.141, 10.739], [3.908, 1.055, 14.281], [4.138, 7.757, 14.478], [6.456, 7.503, 5.562], [3.956, 1.398, 10.113], [10.065, 4.434, 9.957], [7.07, 8.876, 7.777], [1.068, 7.968, 12.424], [5.167, 3.97, 11.322], [6.731, 4.832, 9.846], [0.389, 6.547, 11.917], [4.174, 10.377, 13.239], [9.644, 0.255, 10.894], [3.097, 2.569, 7.953], [2.08, 8.963, 5.757], [1.762, 10.338, 6.588], [2.645, 7.499, 6.238], [8.332, 1.097, 7.237], [2.472, 10.2, 8.031], [7.482, 9.965, 5.417], [10.321, 6.966, 8.287], [2.588, 8.71, 10.255], [4.007, 6.961, 5.549], [0.435, 5.713, 9.216], [2.75, 9.954, 12.597], [2.395, 1.121, 5.833], [9.403, 10.246, 9.339], [9.225, 1.824, 14.486], [0.201, 0.15, 6.917], [9.241, 6.435, 7.166], [7.943, 5.784, 7.857], [0.13, 2.877, 10.065], [3.154, 8.936, 8.765], [0.694, 10.277, 11.192], [3.247, 2.765, 9.543], [5.884, 4.93, 5.264], [5.94, 4.322, 20.84], [5.942, 7.822, 20.833], [8.468, 0.828, 21.034], [3.107, 5.988, 16.84], [8.465, 7.827, 21.031], [4.683, 0.822, 22.417], [1.352, 0.85, 18.503], [9.933, 4.324, 22.429], [3.213, 7.819, 21.024], [5.005, 9.06, 13.853], [1.769, 7.6, 17.24], [0.693, 0.835, 20.836], [0.996, 2.32, 17.048], [1.355, 4.894, 16.862], [4.685, 4.32, 22.423], [2.885, 4.977, 13.539], [0.99, 8.118, 15.33], [5.973, 2.574, 22.797], [0.564, 9.982, 14.61], [0.689, 4.322, 20.846], [9.934, 7.825, 22.418], [5.969, 4.971, 15.184], [6.144, 7.896, 18.596], [3.534, 2.568, 22.852], [10.047, 10.582, 18.302], [9.831, 5.448, 18.459], [0.725, 9.577, 22.78], [2.611, 10.882, 16.938], [2.102, 9.573, 21.313], [0.691, 7.821, 20.835], [3.217, 0.825, 21.027], [3.535, 9.57, 22.838], [7.434, 7.389, 17.189], [8.31, 0.949, 18.698], [5.12, 3.595, 18.512], [7.518, 9.546, 19.204], [8.784, 6.08, 22.851], [9.937, 0.826, 22.421], [5.944, 0.832, 20.838], [2.098, 2.572, 21.326], [9.84, 8.606, 16.458], [5.973, 9.573, 22.785], [3.089, 8.699, 15.367], [7.35, 6.075, 21.322], [0.721, 3.875, 18.438], [8.465, 4.325, 21.043], [4.829, 6.819, 15.63], [3.535, 6.075, 22.849], [8.275, 7.616, 15.463], [7.352, 9.577, 21.321], [2.055, 2.563, 19.302], [10.013, 6.802, 14.69], [8.178, 4.456, 18.227], [4.597, 2.294, 17.212], [4.682, 7.82, 22.412], [2.097, 6.069, 21.325], [8.786, 9.576, 22.849], [3.303, 9.069, 17.519], [0.724, 6.077, 22.797], [7.349, 2.576, 21.328], [2.072, 6.312, 14.967], [7.039, 2.729, 19.092], [2.272, 9.611, 19.167], [1.741, 3.393, 14.445], [7.206, 6.008, 19.254], [4.252, 7.236, 18.19], [3.51, 4.686, 18.31], [7.765, 9.338, 14.705], [8.786, 2.575, 22.856], [5.973, 6.074, 22.789], [0.725, 2.572, 22.8], [3.214, 4.321, 21.04], [0.218, 4.853, 15.016], [7.167, 6.345, 14.373], [9.826, 7.944, 18.749], [9.484, 2.838, 18.689], [7.884, 0.963, 16.835], [3.885, 3.784, 12.331], [0.922, 1.452, 13.294], [5.256, 9.491, 17.619], [6.264, 4.594, 17.164], [9.274, 6.642, 11.718], [6.062, 4.979, 12.259], [9.344, 10.579, 15.631], [5.834, 0.536, 15.852], [7.095, 8.598, 12.456], [8.812, 4.087, 16.033], [2.87, 2.356, 15.985], [8.036, 4.939, 11.727], [3.86, 6.797, 13.198]]}, "run_times": ["melt and quench of 2 cells with the learned potential PET-MAD, 64 runs (162 atoms): 3,182 to 5,678 s each on 4 vCPUs (AMD EPYC, Intel Xeon).", "r²SCAN relaxation, 128 runs (162 atoms): 132 to 921 s each on 16 vCPUs (AMD EPYC, Intel Xeon).", "HSE06 single point, 4 runs (162 atoms): 503 to 770 s each on 16 vCPUs (AMD EPYC)."]}